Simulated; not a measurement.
{"formula": "LiI", "space_group": "Fm-3m", "property": "the elastic constants, and the bulk, shear and Young's moduli", "method": {"name": "small strains, starting from the crystal as relaxed in LAK", "program": "VASP 6.6.1", "run_in": "LAK", "as_run": ["VASP left the PAW compensation charge out of the functional (LNOAUGXC), except in each run's rough start in PBEsol.", "VASP strained the relaxed crystal, in LAK."], "in_general": "The cell is strained slightly along each independent direction, its atoms are relaxed, and the elastic constants are read from the stresses, in the ground state's own method and magnetic order. The moduli are Hill's means for a dense polycrystal at 0 K. They say how a perfect crystal gives at first, and nothing of when it yields or breaks. Our DFT code, VASP or ABINIT gives the forces and stresses, and our own scripts fit the constants to them. Outside our DFT code they also relax the atoms, and they correct VASP's stress for its cutoff."}, "notes": ["VASP strained the relaxed crystal, in LAK."], "structure": {"cell": {"a": 6.106}, "sites": [["Li", "4a", 0, 0, 0], ["I", "4b", 0.5, 0.5, 0.5]], "relaxed_in": "LAK", "starting_structure": "a measured one from the Crystallography Open Database"}, "values": {"bulk_modulus_in_GPa": 20, "shear_modulus_in_GPa": 12, "Young's_modulus_in_GPa": 29}, "notes_on_the_results": {"notes": ["Elastic constants in GPa (atoms relaxed under strains of about 1%): C₁₁ = 30.6, C₁₂ = 15.0, C₄₄ = 15.1.", "A polycrystal, by Hill's mean: bulk modulus 20.2 GPa, shear modulus 11.6 GPa, Young's modulus 29.2 GPa, Poisson's ratio 0.26.", "VASP left the PAW compensation charge out of the functional (LNOAUGXC), except in each run's rough start in PBEsol. The crystal was first relaxed again with that setting, which made its volume 0.6% larger. This calculation doesn't test the error that LNOAUGXC itself brings.", "Each strained cell's stress is from a further run on its relaxed atoms, which was restarted until that stress changed by under 0.004 GPa."]}, "run_times": {"this_calculation": ["VASP, LAK single point for the elastic constants, 4 runs (2 atoms): from 77 s (5×5×5 k-mesh, light settings) to 8.3 min (7×7×7 k-mesh, restarted until its stress was steady) on 4 vCPUs (AMD EPYC), summing to 17 min.", "The learned potential PET-OMat, finite-difference Hessian to precondition DFT's relaxation for the elastic constants, 3 runs (2 atoms): 2 to 14 s each on 4 vCPUs, summing to 19 s.", "VASP, LAK relaxation for the elastic constants (2 atoms, 5×5×5 k-mesh, 3 steps): 14 min on 4 vCPUs (AMD EPYC).", "VASP, LAK relaxation in a fixed cell for the elastic constants, 2 runs (2 atoms, 7×7×7 k-mesh, 1 step): 2.9 to 3.1 min each on 4 vCPUs (AMD EPYC).", "Together these used 2.5 vCPU-hours."]}}